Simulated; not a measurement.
{"formula": "Na2La(CO3)(PO4)", "space_group": "P2_1/m", "property": "effective masses", "method": {"name": "r²SCAN without spin–orbit coupling or phonons, as the bare bands' conductivity masses, averaged over each edge's carriers at 300 K", "program": "The DFT code and BoltzTraP2 26.3.1"}, "notes": ["A carrier's mass is the harmonic mean over directions.", "The distance to the next band is the least at one k-point, among the states within 0.1 eV of the edge.", "A density-of-states mass gives the effective density of states at 300 K, and can lie under the conductivity mass where a band isn't parabolic.", "Values are capped at 50 mₑ. A heavier mass is only rough, and the interpolation's noise can make it far too light.", "The remaining notes are on the crystal's structure and ground state.", "The gap in r²SCAN is typically 20 to 30% too narrow, by our tests."], "caution": "Some of these results are doubtful; see the notes after them.", "structure": {"cell": {"a": 5.199, "b": 7.08, "c": 9.427, "beta": 88.92}, "sites": [["Na", "4f", 0.2612, 0.0081, 0.1928], ["La", "2e", 0.2098, 0.25, 0.5909], ["C", "2e", 0.2277, 0.25, 0.8998], ["P", "2e", 0.7252, 0.25, 0.3983], ["O", "2e", 0.0088, 0.25, 0.8358], ["O", "2e", 0.246, 0.25, 0.0322], ["O", "2e", 0.4491, 0.25, 0.3448], ["O", "2e", 0.4318, 0.25, 0.8157], ["O", "2e", 0.7025, 0.25, 0.5641], ["O", "4f", 0.1167, 0.5751, 0.645]], "relaxed_in": "r²SCAN", "starting_structure": "a calculated one from the Materials Project"}, "values": {"electron_mass_mₑ": 3.6, "electron_masses_by_direction_mₑ": {"along b": 2.2, "normal to the bc plane": 3.9, "along c": 8.8}, "electron_density_of_states_mass_mₑ": 2.7, "effective_density_of_conduction_states_at_300_K_per_cm3": 1.1e+20, "conduction_bottom_at": "Γ", "distance_to_the_next_conduction_band_eV": 0.12, "hole_mass_mₑ": 12, "hole_masses_by_direction_mₑ": {"along a": 4.4, "along c": 40, "along b": "over 50"}, "hole_density_of_states_mass_mₑ": 14, "effective_density_of_valence_states_at_300_K_per_cm3": 1.4e+21, "valence_top_at": "Γ", "distance_to_the_next_valence_band_eV": 0.0}, "ground_state": {"method": "r²SCAN", "program": "dft", "energy_above_hull_meV_per_atom": 57, "magnetic_order": "none"}, "notes_on_the_results": {"notes": ["Holes, whose edge lies at Γ: 4.42 mₑ along a, 40.4 along c and 330 along b, with a harmonic mean of 11.8. Their density-of-states mass, with all bands and valleys, is 14.5 mₑ. At the edge's own wavevector, the next band lies 0.02 eV lower. Among the states within 0.1 eV of the edge, that vertical distance falls to zero."], "on_the_method": {"known_error": "We have no test on bands as narrow as its electrons' and holes', whose masses depend strongly on the functional, and whose real carriers often hop as small polarons."}}, "run_times": {"this_property": ["r²SCAN single point with band energies, 5 runs (24 atoms, 36 k-points): from 7 s (bands at 41 k-points) to 48 s (bands at 320 k-points) on 16 vCPUs, summing to 2.1 min.", "BoltzTraP2, band interpolation and Boltzmann transport (24 atoms, 14 bands, 219 irreducible k-points): 5 s on 4 vCPUs (Intel Xeon).", "Together these used 33 vCPU-minutes."]}}